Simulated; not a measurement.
{"formula": "C12H12Br3N2Sb", "space_group": "P-1", "property": "surface energy and band edges", "of": {"face": "(-1 1 1)", "termination": "H (out of CH2), with H at 0.13 Å, half a plane of H at 0.22 Å, half a plane of H at 0.35 Å, CH (out of CH2) at 0.56 Å and C at 0.69 Å beneath it as cut"}, "method": {"name": "r²SCAN+rVV10 on a slab, with HSE06 for the band edges that are marked so", "program": "dft", "known_error": "In our tests on ten faces, ionisation energies were on average 0.4 eV off in HSE06 and 0.8 in r²SCAN, and up to 1.1 and 1.7 too low (MgO), and seven faces' affinities 0.3 and 0.4 eV off on average, and up to 0.9 and 1.2; the surface energy is untested."}, "notes": ["Layers, chains or molecules can stay where the learned potential left them, with forces under the limit, so the outer atoms' moves are unsure.", "The cut isn't flat, but goes round some atoms.", "The cut breaks 1.3 Sb–Br (3.01 Å) bonds per nm², for the two new faces together.", "The slab is bare and stoichiometric. A learned potential (PET-OMat) chose its cut and starting positions, from which r²SCAN+rVV10 relaxed it, with its middle held. A reconstruction may have been missed.", "The values leave out spin–orbit coupling.", "The remaining notes are on the crystal's structure and ground state.", "The gap in r²SCAN+rVV10 is typically 20 to 30% too narrow, by our tests."], "caution": "Some of these results are doubtful; see the notes after them.", "values": {"surface_energy_J_per_m2": 0.13, "ionisation_energy_eV": 5.45, "electron_affinity_eV": 2.78, "ionisation_energy_hse06_eV": 5.79, "electron_affinity_hse06_eV": 2.44, "gap_at_face_eV": 2.67, "tensile_surface_stress_averaged_over_directions_N_per_m": 0.1, "outer_atoms_move_out_from_slab_middle_A": {"H": 0.12}}, "structure": {"cell": {"a": 8.821, "b": 9.443, "c": 10.372, "alpha": 68.94, "beta": 70.04, "gamma": 79.62}, "sites": [["N", "2i", 0.1111, 0.1257, 0.2132], ["N", "2i", 0.2481, 0.243, 0.7341], ["H", "2i", 0.0328, 0.6894, 0.8691], ["H", "2i", 0.1014, 0.4294, 0.6594], ["H", "2i", 0.149, 0.5018, 0.1026], ["H", "2i", 0.2652, 0.9538, 0.2973], ["H", "2i", 0.2889, 0.6183, 0.6212], ["H", "2i", 0.2915, 0.491, 0.3693], ["H", "2i", 0.4062, 0.0694, 0.8105], ["H", "2i", 0.4134, 0.5498, 0.1039], ["H", "2i", 0.392, 0.7562, 0.2226], ["H", "2i", 0.4351, 0.3349, 0.3998], ["H", "2i", 0.4603, 0.1287, 0.2729], ["H", "2i", 0.4412, 0.6055, 0.8678], ["C", "2i", 0.0785, 0.2759, 0.1601], ["C", "2i", 0.18, 0.3809, 0.1444], ["C", "2i", 0.2148, 0.3932, 0.6847], ["C", "2i", 0.2463, 0.0758, 0.2515], ["C", "2i", 0.3213, 0.33, 0.1845], ["C", "2i", 0.3203, 0.4976, 0.663], ["C", "2i", 0.3536, 0.1737, 0.2382], ["C", "2i", 0.3865, 0.1919, 0.7673], ["C", "2i", 0.4149, 0.4475, 0.3253], ["C", "2i", 0.4342, 0.436, 0.1758], ["C", "2i", 0.4669, 0.4459, 0.693], ["C", "2i", 0.4977, 0.2891, 0.7485], ["Sb", "2i", 0.0655, 0.051, 0.7736], ["Br", "2i", 0.0252, 0.7514, 0.4424], ["Br", "2i", 0.203, 0.8176, 0.021], ["Br", "2i", 0.2965, 0.9269, 0.6016]], "relaxed_in": "r²SCAN+rVV10", "starting_structure": "a measured one from the Crystallography Open Database", "slab": {"atoms": 300, "thickness_A": 24.7, "surface_cell": {"a": 11.24, "b": 14.04, "gamma": 76.2}}}, "ground_state": {"method": "r²SCAN+rVV10", "program": "dft", "energy_above_hull_meV_per_atom": 186, "magnetic_order": "none"}, "notes_on_the_results": {"notes": ["Another cut of this face, which the learned potential puts about as low or lower, wasn't calculated to the end or failed a check."]}, "run_times": {"this_property": ["The learned potential PET-OMat, first guess at the structure, which DFT may not use (60 atoms): 27 s on 4 vCPUs (Intel Xeon).", "The learned potential PET-OMat, screening and relaxations of candidate slabs, 6 runs: from 10 s (at most 128 atoms) to 14 min (at most 200 atoms, 5 faces) on 16 vCPUs, summing to 44 min.", "r²SCAN+rVV10 relaxation in a fixed cell, 9 runs (4 k-points, cell with vacuum): from 41 s (120 atoms, 10 steps) to 7.1 min (300 atoms, 16 steps) on 16 vCPUs, summing to 31 min.", "r²SCAN+rVV10 single point, 15 runs: from 8 s (60 atoms, 20 k-points) to 4.1 min (300 atoms, 4 k-points, cell with vacuum) on 16 vCPUs, summing to 15 min.", "r²SCAN+rVV10 single point with band energies, 5 runs: from 7 s (60 atoms, 12 k-points, bands at 1 k-point) to 6.2 min (300 atoms, 4 k-points, bands at 14 k-points, cell with vacuum) on 16 vCPUs, summing to 14 min.", "HSE06 single point with band energies (60 atoms, 12 k-points, bands at 1 k-point): 36 s on 32 vCPUs (Intel Xeon).", "HSE06 single point, 3 runs (cell with vacuum): from 91 s (120 atoms, 4 k-points) to 11 min (180 atoms, 2 k-points) on 16 vCPUs, summing to 14 min.", "Together these used 32 vCPU-hours.", "These runs were for 5 cuts of its faces together."]}}